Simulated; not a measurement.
{"formula": "CoRh4Pt5", "space_group": "Pmmm", "property": "Bader charges", "method": {"name": "r²SCAN, with Bader's analysis of the density", "program": "our DFT code", "known_error": "In our tests on over 100 crystals, our DFT code's and VASP's mean charges of an element differed by 0.01 e in the median, and by about 0.3 e at most, in perchlorates, where our DFT code's match a calculation with all the electrons."}, "notes": ["Sites are numbered by element in the order of the structure's list, and are given only where an element's atoms differ by 0.05 e or more.", "A Bader charge is not an oxidation state: in a salt it's usually smaller, and in an alloy it also counts how the atoms share the space.", "Our own script averages the atoms' charges, and gives any maximum of the density on a bond between two like atoms of a non-metal or metalloid to those atoms.", "Electrons between the atoms, as in an electride, count as an atom's unless the density has a maximum there.", "The values leave out spin–orbit coupling.", "The remaining notes are on the crystal's structure and ground state.", "r²SCAN puts the magnetic metals Cr, Fe and Co too low in energy beside many of their compounds, so one that has been made can seem unstable, most of all where that element is among its competing phases.", "The magnetic orders were compared without spin–orbit coupling, which is strong on Rh, and can change which is lowest.", "r²SCAN can give a metal moments that are too large, or that the real one lacks, and can choose the wrong order."], "values": {"mean_charges_e": {"Co": 0.64, "Rh": 0.18, "Pt": -0.27}, "charges_of_unlike_sites_e": {"Pt1": -0.19, "Pt2": -0.37, "Pt3": -0.2}, "mean_basin_volumes_Å3": {"Co": 10.1, "Rh": 13.5, "Pt": 15.9}}, "structure": {"cell": {"a": 2.723, "b": 3.869, "c": 13.623}, "sites": [["Co", "1a", 0, 0, 0], ["Rh", "2q", 0, 0, 0.1973], ["Rh", "2q", 0, 0, 0.3994], ["Pt", "1h", 0.5, 0.5, 0.5], ["Pt", "2t", 0.5, 0.5, 0.0964], ["Pt", "2t", 0.5, 0.5, 0.2972]], "relaxed_in": "r²SCAN", "starting_structure": "a calculated one from the Alexandria database"}, "ground_state": {"method": "r²SCAN", "program": "our DFT code", "energy_above_hull_meV_per_atom": 27, "magnetic_order": "antiferromagnetic"}, "run_times": {"this_property": ["Our DFT code, r²SCAN single point with Bader charges (20 atoms, 308 k-points, spin-polarised): 92 s on 16 vCPUs (AMD EPYC)."]}}